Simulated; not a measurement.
{"formula": "Pd8AuSi2", "space_group": "P1", "property": "Bader charges", "method": {"name": "r²SCAN, with Bader's analysis of the density", "program": "our DFT code", "known_error": "In our tests on over 100 crystals, our DFT code's and VASP's mean charges of an element differed by 0.01 e in the median, and by about 0.3 e at most, in perchlorates, where our DFT code's match a calculation with all the electrons."}, "notes": ["Sites are numbered by element in the order of the structure's list, and are given only where an element's atoms differ by 0.05 e or more.", "A Bader charge is not an oxidation state: in a salt it's usually smaller, and in an alloy it also counts how the atoms share the space.", "Our own script averages the atoms' charges, and gives any maximum of the density on a bond between two like atoms of a non-metal or metalloid to those atoms.", "Electrons between the atoms, as in an electride, count as an atom's unless the density has a maximum there.", "The values leave out spin–orbit coupling."], "structure": {"cell": {"a": 4.708, "b": 5.652, "c": 7.151, "alpha": 111.5, "beta": 102.55, "gamma": 99.85}, "sites": [["Pd", "1a", 0, 0, 0], ["Pd", "1a", 0.0215, 0.8426, 0.3779], ["Pd", "1a", 0.0583, 0.497, 0.9676], ["Pd", "1a", 0.3904, 0.8272, 0.778], ["Pd", "1a", 0.4162, 0.2845, 0.7202], ["Pd", "1a", 0.542, 0.0311, 0.3339], ["Pd", "1a", 0.5891, 0.3459, 0.1336], ["Pd", "1a", 0.7839, 0.5901, 0.5924], ["Au", "1a", 0.1732, 0.3928, 0.3802], ["Si", "1a", 0.62, 0.7002, 0.0409], ["Si", "1a", 0.828, 0.0536, 0.6758]], "relaxed_in": "r²SCAN", "starting_structure": "a calculated one from the Alexandria database"}, "values": {"mean_charges_e": {"Pd": -0.23, "Au": -0.2, "Si": 1.02}, "charges_of_unlike_sites_e": {"Pd1": -0.29, "Pd2": -0.2, "Pd3": -0.23, "Pd4": -0.23, "Pd5": -0.24, "Pd6": -0.3, "Pd7": -0.22, "Pd8": -0.12, "Si1": 1.13, "Si2": 0.91}, "mean_basin_volumes_Å3": {"Pd": 15.9, "Au": 18.4, "Si": 10.2}}, "ground_state": {"method": "r²SCAN", "program": "our DFT code", "energy_above_hull_meV_per_atom": 70, "magnetic_order": "none"}, "run_times": {"this_property": ["Our DFT code, r²SCAN single point with Bader charges (11 atoms, 616 k-points): 61 s on 16 vCPUs (Intel Xeon)."]}}